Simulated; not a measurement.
{"material": "A free film of antipolar orthorhombic (Pbca) ZrO2 with (011) faces, 8 layers of cations thick, at its crystal's own lattice, bare", "series": ["A free film of ZrO2, about 1.5 nm thick, at its crystal's own lattice, bare. What changes is the phase and its face.", "A free film of a compound in the phase antipolar orthorhombic (Pbca) with (011) faces, 8 layers of cations thick, at its crystal's own lattice, bare. What changes is the compound.", "A free film of ZrO2 with faces that come from the fluorite cube's {110}, 8 layers of cations thick, at its crystal's own lattice, bare. What changes is the phase and its face.", "A free film of antipolar orthorhombic (Pbca) ZrO2 with (011) faces, at its crystal's own lattice, bare. What changes is the thickness.", "A free film of antipolar orthorhombic (Pbca) ZrO2 with (011) faces, 8 layers of cations thick, at its crystal's own lattice, with both faces ended alike. What changes is the ending."], "method": "Plane-wave PAW DFT in VASP 6.6.1, with static nuclei and a 600 eV cutoff, on a neutral periodic film of Zr32O64 with 14 Å of vacuum and a dipole correction. It was cut from the crystal's r²SCAN+rVV10 structure (indexed on a cell of 10.068, 5.263 and 5.085 Å at 90.0°, 90.0° and 90.0°), with a face of 7.318 × 10.068 Å at 90.0°. Energies are on a 1×1 k-mesh that is shifted off Γ. Levels are on a 2×2 one with Γ, which can miss a band's edge, and so are HSE06's energies, as differences from r²SCAN+rVV10's. One-shot HSE06 is HSE06's energy and levels on r²SCAN+rVV10's orbitals, without self-consistency. There is no vibrational energy, substrate or electrode. The learned potential PET-MAD, with an electrostatic term of ours, relaxed 903 arrangements of a face on 3 cuts of the crystal, with the inside held, and then 52 whole films. It also relaxed 16 starts made from the forms that like films take at another thickness or strain, in a smaller cell or in a like compound. With steps from PET-MAD, r²SCAN+rVV10 relaxed 6 structures, and this is the lowest that keeps the phase. The others ended +0.37, +1.02, +1.36, +1.52 and +1.75 eV from it. No larger cell was searched, and no other phase unless this film or a like one fell into it. Every atom was free, with no symmetry. The other functionals' values are single points on that structure and on its crystal's. By our own marks, a film keeps its phase if at most a twentieth of its middle layers' bonds break, as few are new, and as vectors they lie within 0.35 Å of the crystal's on average. A bond that moves by over 1.2 Å counts as broken.", "known_errors": ["r²SCAN+rVV10's bare surface energies, as means over Wulff shapes, against 17 measured on oxides, nearly all by calorimetry on powders: 28% off on average (our mark is 25%), and 7 are too large in size; the changes between them are 79% off (mark 50%), and 37 of 49 go the right way. This missed our marks. The measurements disagree too: monoclinic ZrO2 has 3.45 J/m² by its heat of solution (Radha et al., 2009), and 1.93 by that of adsorbing water (Drazin and Castro, 2015).", "r²SCAN+rVV10's shifts of the outer atoms, against 18 from diffraction on TiO2, Al2O3, MgO and ZnO: 64% off on average (our mark is 40%), and 12 are too large in size; 16 of 18 have the right sign. This missed our marks.", "The crystals' ionisation energies in HSE06, one-shot or self-consistent, against 9 from photoemission on oxides and GaN: 7% off on average (our mark is 10%), and 3 are too large in size; the changes between them are 71% off (mark 50%), and 24 of 27 go the right way. This missed our marks.", "A search with twice the effort, from another seed, found a lower form, by over 0.02 J/m², in 0 of 40 bare films that keep their phase. The largest gain was 0.00 J/m², or 0% of their mean surface energy.", "The records give the forms so found, but a film with no such start may have missed as much.", "In PBEsol, Quantum ESPRESSO's energies for each area differ from VASP's by 1.1% on average, in 82 of our bare films.", "On average over the 319 of our bare ZrO2 films that had both, one-shot HSE06 differs from self-consistent HSE06 by 0.2% in the energy for each area, +0.05 eV (+0.6%) in the ionisation energy and +0.12 eV (+2.4%) in the gap."], "doubts": ["It was cut through a plane of cations, which left at least one face grooved or stepped, with its outer plane only partly filled. Its layers here are equal groups of cations in order of their heights as cut, and one may span two planes."], "thickness_at_the_crystal's_density_nm": 1.46, "r²SCAN+rVV10_phase": "Of the 154 bonds that its middle has as cut, it has broken 0, and it has made 0 new. As vectors they lie 0.09 Å from the crystal's. The coordination there is 6.8. So it keeps its phase.", "energies": {"about": "The film's energy over that of its crystal, for the area of its two faces, so it's their mean.", "surface_energy_J_per_m2": {"r²SCAN+rVV10": 1.804, "r²SCAN": 1.54, "PBEsol": 1.448, "LDA": 1.704, "one-shot HSE06": 1.413, "spread_as_percent_of_the_main_value": 22}, "the_compound's_usual_phase": "monoclinic (P2₁/c)", "the_film's_energy_over_that_phase's_crystal_meV_per_cation": {"r²SCAN+rVV10": 539.4, "r²SCAN": 482.3, "PBEsol": 457.2, "LDA": 516.2, "one-shot HSE06": 460.6}, "its_own_crystal's_part_of_that_meV_per_cation": {"r²SCAN+rVV10": 21.0, "r²SCAN": 39.8, "PBEsol": 41.0, "LDA": 26.4, "one-shot HSE06": 54.5}}, "r²SCAN+rVV10_stress": {"about": "The film's stress beyond its crystal's, as the mean of its two faces. It's positive where a face would shrink, and x is along the cell's first axis.", "surface_stress_N_per_m": {"xx": 2.81, "yy": 0.27, "xy": 0.02}}, "levels_eV": {"the_top's_vacuum_over_the_bottom's": {"r²SCAN+rVV10": -0.01, "r²SCAN": 0.0, "PBEsol": -0.01, "LDA": -0.01}, "about_the_edges": "Against the vacuum beside each face. The film's own edges are its last filled and first empty levels, wherever in the film they lie. The crystal's edges are those of the bulk, placed by the mean potential at the middle layers' cations, so they leave out surface states and confinement.", "the_film's_own_edges": {"r²SCAN+rVV10": {"top": {"ionisation_energy": 6.68, "electron_affinity": 2.78}, "bottom": {"ionisation_energy": 6.68, "electron_affinity": 2.78}, "gap": 3.9}, "one-shot HSE06": {"top": {"ionisation_energy": 7.44, "electron_affinity": 2.33}, "bottom": {"ionisation_energy": 7.45, "electron_affinity": 2.34}, "gap": 5.11}}, "the_crystal's_edges": {"r²SCAN+rVV10": {"top": {"ionisation_energy": 7.07, "electron_affinity": 2.77}, "bottom": {"ionisation_energy": 7.07, "electron_affinity": 2.77}, "gap": 4.3}, "one-shot HSE06": {"top": {"ionisation_energy": 7.82, "electron_affinity": 2.31}, "bottom": {"ionisation_energy": 7.82, "electron_affinity": 2.32}, "gap": 5.51}}}, "r²SCAN+rVV10_structure": {"about": "Coordinations are Hoppe's effective ones, with their weighted bond lengths. An anion's charge is Bader's, with its hydrogens'. A face's anions are those down to 1.2 Å under its outer layer of cations.", "space_group_within_0.05_A": "P2_1", "its_cut_leaves_two_like_faces": true, "the_crystal": {"coordination": 6.8, "bond_A": 2.151, "bader_charge_e": 2.68, "anions": ["8 O on 3 cations at 2.12 Å, -1.33 e", "8 O on 4 cations at 2.19 Å, -1.35 e"]}, "layers_of_cations_from_the_top": {"coordination": [5.0, 6.3, 6.8, 6.8, 6.8, 6.8, 6.3, 5.0], "bond_A": [2.085, 2.126, 2.147, 2.149, 2.15, 2.147, 2.126, 2.085], "bader_charge_e": [2.62, 2.65, 2.68, 2.68, 2.68, 2.68, 2.65, 2.62]}, "each_face's_anions_and_any_foreign_ones_inside": {"top": ["4 O on 2 cations at 2.01 Å, -1.27 e", "5 O on 3 cations at 2.16 Å, -1.33 e", "2 O on 4 cations at 2.17 Å, -1.35 e"], "bottom": ["4 O on 2 cations at 2.01 Å, -1.27 e", "5 O on 3 cations at 2.16 Å, -1.33 e", "2 O on 4 cations at 2.17 Å, -1.35 e"]}, "cell_A": [[7.318, 0.0, 0.0], [0.0, 10.068, 0.0], [0.0, 0.0, 30.4]], "fractional_positions": {"O": "0.5347 0.3315 0.7701; 0.0389 0.5011 0.7413; 0.9178 0.2269 0.7395; 0.4881 0.5553 0.7340; 0.2810 0.2219 0.7116; 0.7477 0.0326 0.6819; 0.7732 0.5200 0.6809; 0.2462 0.9958 0.6807; 0.6370 0.2957 0.6803; 0.9108 0.7853 0.6788; 0.2692 0.4713 0.6762; 0.2761 0.7214 0.6592; 0.0135 0.2851 0.6481; 0.5060 0.9734 0.6237; 0.0031 0.0230 0.6223; 0.6334 0.7113 0.6203; 0.3888 0.2105 0.6197; 0.0041 0.5213 0.6188; 0.5047 0.4752 0.6162; 0.0110 0.7873 0.5911; 0.7495 0.2083 0.5901; 0.3735 0.7877 0.5610; 0.2426 0.0207 0.5607; 0.7605 0.4763 0.5605; 0.2548 0.5211 0.5605; 0.7379 0.9734 0.5603; 0.1206 0.2865 0.5591; 0.7491 0.7083 0.5295; 0.4923 0.2859 0.5294; 0.9939 0.9744 0.5029; 0.4926 0.0199 0.5015; 0.8601 0.2061 0.5007; 0.1196 0.7060 0.4993; 0.4875 0.5198 0.4985; 0.9862 0.4742 0.4971; 0.4877 0.7860 0.4706; 0.2309 0.2085 0.4705; 0.8599 0.7866 0.4409; 0.2422 0.4736 0.4398; 0.2197 0.9763 0.4395; 0.7253 0.0209 0.4395; 0.7373 0.5209 0.4394; 0.6075 0.2876 0.4389; 0.2305 0.7084 0.4100; 0.9693 0.2870 0.4087; 0.4756 0.9754 0.3839; 0.9762 0.0213 0.3813; 0.5909 0.7106 0.3803; 0.3468 0.2115 0.3797; 0.9771 0.5228 0.3778; 0.4739 0.4733 0.3764; 0.9668 0.7850 0.3520; 0.7042 0.2219 0.3406; 0.7113 0.9715 0.3239; 0.0711 0.2854 0.3209; 0.3442 0.7960 0.3197; 0.7343 0.4962 0.3194; 0.2070 0.0199 0.3192; 0.2323 0.5332 0.3181; 0.6996 0.7221 0.2885; 0.4909 0.0544 0.2661; 0.0623 0.7284 0.2606; 0.9411 0.0023 0.2588; 0.4467 0.8310 0.2299", "Zr": "0.3009 0.4007 0.7399; 0.7528 0.3799 0.7359; 0.0204 0.1252 0.6877; 0.0298 0.6105 0.6823; 0.4857 0.1178 0.6753; 0.4983 0.6024 0.6709; 0.7784 0.8877 0.6301; 0.7764 0.3816 0.6232; 0.2333 0.8895 0.6204; 0.2376 0.3800 0.6131; 0.5147 0.1106 0.5646; 0.5219 0.6188 0.5623; 0.9768 0.1100 0.5573; 0.9857 0.6178 0.5552; 0.2577 0.8816 0.5052; 0.2574 0.3842 0.5034; 0.7225 0.8842 0.4967; 0.7223 0.3817 0.4948; 0.9945 0.1177 0.4448; 0.0032 0.6099 0.4427; 0.4582 0.1189 0.4377; 0.4651 0.6109 0.4354; 0.7427 0.8799 0.3870; 0.7466 0.3897 0.3797; 0.2039 0.8818 0.3769; 0.2015 0.3877 0.3698; 0.4822 0.1024 0.3292; 0.4948 0.6178 0.3247; 0.9510 0.1110 0.3178; 0.9605 0.6256 0.3122; 0.2293 0.8805 0.2641; 0.6802 0.9007 0.2602"}}, "run_times": ["a crystal's r²SCAN+rVV10 relaxation in VASP, with steps from PET-MAD, 2 runs (12 to 24 atoms): 274 to 554 s each on 16 vCPUs (AMD EPYC).", "a search of the faces with the learned potential PET-MAD, 4 runs (96 atoms): 301 to 858 s each on 16 vCPUs (AMD EPYC, Intel Xeon).", "a film's r²SCAN+rVV10 relaxation in VASP, with steps from PET-MAD, 6 runs (96 atoms): 824 to 1,864 s each on 16 vCPUs (AMD EPYC, Intel Xeon).", "relaxations with the learned potential PET-MAD, 3 runs (96 atoms): 48 to 95 s each on 8 vCPUs (AMD EPYC, Intel Xeon).", "a film's single points in VASP, in r²SCAN+rVV10, r²SCAN, PBEsol and the LDA, with Bader's charges by critic2 (96 atoms): 1,949 s on 16 vCPUs (AMD EPYC).", "a film's one-shot HSE06 single point in VASP, after one in r²SCAN+rVV10 (96 atoms): 2,903 s on 32 vCPUs (AMD EPYC).", "a crystal's single points in VASP, in r²SCAN+rVV10, r²SCAN, PBEsol and the LDA, with Bader's charges by critic2 (24 atoms): 344 s on 8 vCPUs (Intel Xeon).", "a crystal's one-shot HSE06 single point in VASP, after one in r²SCAN+rVV10, 2 runs (24 atoms): 330 to 662 s each on 16 vCPUs (AMD EPYC).", "a crystal's single points in VASP, in r²SCAN+rVV10, r²SCAN, PBEsol and the LDA, with Bader's charges by critic2, 2 runs (12 to 24 atoms): 179 to 523 s each on 16 vCPUs (AMD EPYC).", "a crystal's one-shot HSE06 single point in VASP, after one in r²SCAN+rVV10 (12 atoms): 197 s on 8 vCPUs (AMD EPYC)."]}